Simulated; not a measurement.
{"formula": "Sr4AgSn8", "space_group": "Pmm2", "property": "Bader charges", "method": {"name": "r²SCAN, with Bader's analysis of the density", "program": "our DFT code", "known_error": "In our tests on over 100 crystals, our DFT code's and VASP's mean charges of an element differed by 0.01 e in the median, and by about 0.3 e at most, in perchlorates, where our DFT code's match a calculation with all the electrons."}, "notes": ["Sites are numbered by element in the order of the structure's list, and are given only where an element's atoms differ by 0.05 e or more.", "A Bader charge is not an oxidation state: in a salt it's usually smaller, and in an alloy it also counts how the atoms share the space.", "Our own script averages the atoms' charges, and gives any maximum of the density on a bond between two like atoms of a non-metal or metalloid to those atoms.", "Electrons between the atoms, as in an electride, count as an atom's unless the density has a maximum there.", "The values leave out spin–orbit coupling."], "structure": {"cell": {"a": 4.465, "b": 4.424, "c": 20.687}, "sites": [["Sr", "1a", 0, 0, 0], ["Sr", "1b", 0, 0.5, 0.4939], ["Sr", "1c", 0.5, 0, 0.2174], ["Sr", "1d", 0.5, 0.5, 0.7136], ["Ag", "1a", 0, 0, 0.7752], ["Sn", "1a", 0, 0, 0.3581], ["Sn", "1a", 0, 0, 0.6433], ["Sn", "1b", 0, 0.5, 0.1509], ["Sn", "1b", 0, 0.5, 0.8658], ["Sn", "1c", 0.5, 0, 0.561], ["Sn", "1c", 0.5, 0, 0.8626], ["Sn", "1d", 0.5, 0.5, 0.0662], ["Sn", "1d", 0.5, 0.5, 0.3543]], "relaxed_in": "r²SCAN", "starting_structure": "a calculated one from the Alexandria database"}, "values": {"mean_charges_e": {"Sr": 1.38, "Ag": -0.64, "Sn": -0.61}, "charges_of_unlike_sites_e": {"Sn1": -0.53, "Sn2": -0.7, "Sn3": -0.86, "Sn4": -0.32, "Sn5": -0.78, "Sn6": -0.31, "Sn7": -0.85, "Sn8": -0.53}, "mean_basin_volumes_Å3": {"Sr": 21.2, "Ag": 25.0, "Sn": 37.4}}, "ground_state": {"method": "r²SCAN", "program": "our DFT code", "energy_above_hull_meV_per_atom": 116, "magnetic_order": "none"}, "run_times": {"this_property": ["Our DFT code, r²SCAN single point with Bader charges (13 atoms, 216 k-points): 44 s on 16 vCPUs (Intel Xeon)."]}}